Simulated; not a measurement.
{"formula": "La3Pd4Sn4", "space_group": "Immm", "property": "optical response and colour of a metal", "method": {"name": "r²SCAN", "program": "dft", "known_error": "In our tests on 21 metals, its reflectance near 633 nm missed the measured one by 4 percentage points in the median, but by 19 to 28 in copper, TiN and AuAl₂, and in an earlier test by 38 in VN."}, "notes": ["The spectrum is that of independent particles, without local fields or spin–orbit coupling. The free electrons' damping isn't calculated, but taken as 0.1 eV. The transitions between bands are smeared by 0.1 eV, and their lifetimes, which would smooth peaks and dips, are left out.", "A reflectance is a flat surface's at normal incidence, and the colour is that of its mirror reflection in daylight. They and ε are means over polarisations. The film is free-standing and has that mean ε, and the sunlight is AM1.5G. The sphere is far smaller than the wavelength, and a value for a range is a mean over photon energy. The dip is the lowest clear local minimum from 390 to 750 nm, and its place is only rough.", "r²SCAN misplaces the f levels of La, so the transitions from or to them are unreliable.", "The lowest plasmon is taken as the first energy at which ε₁ rises through zero with an ε₂ under 2, or under 5 if that zero is sharp. The strongest peak of energy loss can lie far higher. Over 8 eV ε₁ often grazes zero, so the plasmon can be many eV wide, and another zero could have counted. Its energy hasn't been tested against measurement."], "structure": {"cell": {"a": 4.422, "b": 7.494, "c": 15.528}, "sites": [["La", "2a", 0, 0, 0], ["La", "4j", 0.5, 0, 0.3797], ["Pd", "4h", 0, 0.196, 0.5], ["Pd", "4i", 0, 0, 0.2183], ["Sn", "8l", 0, 0.3016, 0.3312]], "relaxed_in": "r²SCAN", "starting_structure": "a calculated one from the Alexandria database"}, "values": {"unscreened_plasma_energy_of_free_electrons_eV": 2.89, "least_unscreened_plasma_energy_over_polarisations_eV": 2.6, "polarisation_of_plasmon_and_onset": "along a", "lowest_plasmon_eV": 12.49, "interband_onset_eV": null, "reflectance_percent": {"450 nm": 46, "550 nm": 51, "633 nm": 52, "650 nm": 54}, "permittivity_at_633_nm": {"ε1": -0.25, "ε2": 18}, "dip_in_reflectance": {"wavelength_nm": 410, "reflectance_percent": 43}, "interband_ε2": {"0.5 eV": 74, "0.75 eV": 36, "1 eV": 31, "1.25 eV": 25, "1.5 eV": 22, "2 eV": 17, "3 eV": 12, "5 eV": 8.0}, "plasmonic_quality_−ε1/ε2_at_633_nm": 0.01, "colour_CIELAB": {"L*": 77, "a*": -2, "b*": 4, "C*": 5}, "sunlight_absorbed_by_an_opaque_piece_percent": 45, "daylight_through_a_10_nm_film_percent": 26, "width_of_hyperbolic_range_eV": 0.0, "absorption_of_a_small_sphere_in_water_um2_per_um3": {"400 to 700 nm": 17, "700 to 1350 nm": 5.8}, "mean_interband_ε2_from_800_to_2500_nm": 34}, "ground_state": {"method": "r²SCAN", "program": "dft", "energy_above_hull_meV_per_atom": 84, "magnetic_order": "none"}, "notes_on_the_results": {"notes": ["The free electrons' plasma energy is 2.89 eV (3.3 along a, 2.7 along b and 2.6 along c). The plasmon is given for light polarised along a, where the crystal conducts best. That polarisation's ε₁ first rises through zero at 1.05 eV, but with an ε₂ of 21 that is too damped to count as a plasmon. The lowest zero that is sharp, or has little loss, is the plasmon at 12.49 eV.", "For light polarised along a, the ε₂ of the transitions between bands is already over 1 at 0.3 eV, the lowest energy that is looked at, so no onset is given. A clear window, in which it stays under 1 just above the plasmon, is looked for only where the plasmon lies under 5 eV.", "At 633 nm, by axis, ε is 2.3 + 16i along a, −3.4 + 16i along b and 0.39 + 22i along c. Depending on the polarisation, it reflects 48% along a, 54% along b and 55% along c, a contrast of 7 points.", "The absorption of a small sphere of it in water has no strong, clear peak between 0.5 and 5 eV, but rises to 64 μm² per μm³ by 5 eV. The sphere's plasmon needs ε₁ near −3.5 and a small ε₂.", "From 1.06 eV to 3.12 eV, ε₁ is negative for one polarisation and positive for another, and that is the widest of several such stretches. But to count as hyperbolic it has to be larger in size than ε₂ in both, and no such range is 0.05 eV wide. Within that stretch it comes nearest at 2.79 eV, where ε is 3.3 + 13i along a, −0.32 + 12i along b and −2.6 + 9.9i along c.", "The remaining notes are on the crystal's structure and ground state.", "Another structure of this formula, one built by analogy with a form of La₃Pd₄Ge₄, in space group Immm too but with its atoms arranged differently, lies 49 meV per atom below the crystal."]}, "run_times": {"this_property": ["r²SCAN single point with independent-particle optics (11 atoms, 240 k-points, 60-point k-mesh for the optics, 210 bands, k·p interpolation between the k-points): 2.9 min on 4 vCPUs (Intel Xeon)."]}}